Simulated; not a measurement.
{"formula": "Zr5Sn4", "space_group": "P6_3/mcm", "property": "phonon spectrum", "method": {"name": "harmonic phonons by finite displacements in r²SCAN", "program": "The DFT code for the forces and phonopy 4.13 for the interpolation, with our own scripts for the force constants and sums", "known_error": "In our tests on crystals that r²SCAN makes metals without moments, the entropy at 298 K was typically 2% from the measured one and at worst 13% too low (13 crystals), the highest optical frequency at Γ, without any longitudinal shift, typically 4% and at worst 14% (14), and the zone's boundary wasn't tested."}, "notes": ["The force constants are from frozen waves at 4 distinct wavevectors, on a superlattice that is at least 11 Å across.", "The electrons are smeared by 0.15 eV, which weakens any anomaly that comes from the Fermi surface.", "The sums over the modes are given whether or not the crystal survives to each temperature, and leave out anharmonicity, thermal expansion and the electrons' part.", "The k-points can move a metal's low modes far: in our tests a denser mesh raised one by half in one metal, and made a large imaginary one real in another.", "An instability that the Fermi surface causes between the calculated wavevectors could be missed, as could a weak one to a uniform strain.", "The Debye temperature is that of a Debye spectrum with the same mean frequency, and can lie far from the usual one, which rests on the sound waves.", "The dispersion's lines are in the reciprocal axes of the conventional cell, and run from Γ up to the wave that doubles the primitive cell. A point with * is interpolated, which is least sure for the lowest branches, and can make a real mode imaginary.", "The values leave out spin–orbit coupling."], "caution": "The crystal's structure or ground state is in some doubt; see the notes after the results.", "values": {"has_imaginary_modes": false, "highest_frequency_cm-1": 253, "optical_frequencies_at_gamma_cm-1": [74, 74, 84, 84, 85, 86, 86, 94, 94, 97, 101, 105, 118, 122, 122, 126, 126, 128, 128, 129, 130, 144, 154, 154, 156, 156, 159, 159, 159, 161, 162, 165, 165, 167, 171, 171, 178, 178, 178, 178, 179, 192, 192, 201, 201, 216, 231, 233, 240, 240, 253], "frequencies_at_zone_boundary_cm-1": {"M": [56, 57, 59, 61, 68, 75, 77, 85, 86, 86, 88, 91, 92, 103, 111, 113, 114, 119, 122, 127, 128, 133, 137, 137, 137, 144, 147, 149, 151, 155, 156, 156, 160, 160, 162, 162, 163, 171, 171, 175, 175, 181, 182, 183, 194, 195, 200, 208, 210, 233, 233, 243, 246, 246], "L": [74, 74, 79, 79, 84, 84, 87, 87, 98, 98, 105, 105, 107, 107, 111, 111, 114, 114, 121, 121, 129, 129, 138, 138, 143, 143, 151, 151, 152, 152, 156, 156, 160, 160, 163, 163, 165, 165, 173, 173, 178, 178, 178, 178, 184, 184, 187, 187, 227, 227, 230, 230, 235, 235], "A": [75, 75, 75, 75, 92, 92, 92, 92, 96, 96, 98, 98, 109, 109, 109, 109, 117, 117, 123, 123, 123, 123, 128, 128, 146, 146, 147, 147, 147, 147, 159, 159, 159, 159, 166, 166, 174, 174, 176, 176, 176, 176, 184, 184, 184, 184, 187, 187, 227, 227, 227, 227, 235, 235]}, "dispersion_cm-1": {"(ζ, 0, 0)": {"ζ = 0": [0, 0, 0, 74, 74, 84, 84, 85, 86, 86, 94, 94, 97, 101, 105, 118, 122, 122, 126, 126, 128, 128, 129, 130, 144, 154, 154, 156, 156, 159, 159, 159, 161, 162, 165, 165, 167, 171, 171, 178, 178, 178, 178, 179, 192, 192, 201, 201, 216, 231, 233, 240, 240, 253], "ζ = 1/4*": [31, 31, 55, 70, 73, 74, 79, 79, 80, 87, 94, 95, 98, 102, 113, 114, 119, 119, 124, 129, 129, 132, 133, 138, 141, 142, 143, 154, 155, 156, 157, 158, 160, 160, 163, 166, 169, 172, 174, 174, 176, 179, 180, 182, 193, 194, 201, 204, 211, 232, 233, 241, 244, 249], "ζ = 1/2": [56, 57, 59, 61, 68, 75, 77, 85, 86, 86, 88, 91, 92, 103, 111, 113, 114, 119, 122, 127, 128, 133, 137, 137, 137, 144, 147, 149, 151, 155, 156, 156, 160, 160, 162, 162, 163, 171, 171, 175, 175, 181, 182, 183, 194, 195, 200, 208, 210, 233, 233, 243, 246, 246]}, "(ζ, ζ, 0)": {"ζ = 0": [0, 0, 0, 74, 74, 84, 84, 85, 86, 86, 94, 94, 97, 101, 105, 118, 122, 122, 126, 126, 128, 128, 129, 130, 144, 154, 154, 156, 156, 159, 159, 159, 161, 162, 165, 165, 167, 171, 171, 178, 178, 178, 178, 179, 192, 192, 201, 201, 216, 231, 233, 240, 240, 253], "ζ = 1/3*": [60, 63, 63, 63, 69, 69, 81, 81, 82, 82, 88, 89, 102, 102, 103, 116, 116, 123, 124, 124, 126, 136, 136, 136, 136, 139, 142, 148, 154, 154, 158, 159, 159, 161, 161, 162, 167, 167, 167, 173, 178, 178, 184, 184, 194, 194, 205, 206, 206, 233, 233, 245, 245, 245], "ζ = 1/2": [56, 57, 59, 61, 68, 75, 77, 85, 86, 86, 88, 91, 92, 103, 111, 113, 114, 119, 122, 127, 128, 133, 137, 137, 137, 144, 147, 149, 151, 155, 156, 156, 160, 160, 162, 162, 163, 171, 171, 175, 175, 181, 182, 183, 194, 195, 200, 208, 210, 233, 233, 243, 246, 246]}, "(0, 0, ζ)": {"ζ = 0": [0, 0, 0, 74, 74, 84, 84, 85, 86, 86, 94, 94, 97, 101, 105, 118, 122, 122, 126, 126, 128, 128, 129, 130, 144, 154, 154, 156, 156, 159, 159, 159, 161, 162, 165, 165, 167, 171, 171, 178, 178, 178, 178, 179, 192, 192, 201, 201, 216, 231, 233, 240, 240, 253], "ζ = 1/4*": [41, 41, 70, 80, 80, 86, 86, 86, 93, 93, 98, 102, 104, 104, 106, 111, 112, 112, 124, 124, 125, 125, 128, 131, 146, 151, 151, 152, 154, 154, 154, 154, 158, 168, 169, 169, 170, 171, 171, 175, 175, 176, 180, 180, 188, 188, 211, 212, 212, 216, 221, 237, 237, 248], "ζ = 1/2": [75, 75, 75, 75, 92, 92, 92, 92, 96, 96, 98, 98, 109, 109, 109, 109, 117, 117, 123, 123, 123, 123, 128, 128, 146, 146, 147, 147, 147, 147, 159, 159, 159, 159, 166, 166, 174, 174, 176, 176, 176, 176, 184, 184, 184, 184, 187, 187, 227, 227, 227, 227, 235, 235]}}, "density_of_states": {"bin_width_cm-1": 20, "percent_of_modes": [0, 0, 2, 9, 11, 11, 11, 17, 16, 8, 5, 6, 3]}, "mean_frequency_cm-1": 145, "mean_frequency_by_element_cm-1": {"Zr": 153, "Sn": 134}, "debye_temperature_of_the_mean_frequency_K": 278, "widest_gap_cm-1": 0, "zero_point_energy_meV_per_atom": 26.9, "vibrational_free_energy_meV_per_atom": {"50 K": 26, "100 K": 22, "200 K": 1, "298 K": -31, "600 K": -173, "1000 K": -422}, "vibrational_entropy_J_per_K_mol_atoms": {"50 K": 3.6, "100 K": 12.6, "200 K": 26.7, "298 K": 36.0, "600 K": 53.1, "1000 K": 65.7}, "isochoric_heat_capacity_J_per_K_mol_atoms": {"50 K": 8.2, "100 K": 17.5, "200 K": 22.6, "298 K": 23.9, "600 K": 24.7, "1000 K": 24.8}, "isochoric_specific_heat_at_298_K_J_per_g_K": 0.231, "mean_on_site_force_constant_N_per_m": {"Zr": 138, "Sn": 142}, "rms_displacement_along_one_axis_at_298_K_Å": {"Zr": 0.074, "Sn": 0.074}, "rms_displacement_along_one_axis_at_0_K_Å": {"Zr": 0.037, "Sn": 0.035}, "rms_displacement_by_axis_at_298_K_Å": {"Zr": {"c": 0.073, "perpendicular to c": 0.074}, "Sn": {"c": 0.077, "perpendicular to c": 0.072}}}, "structure": {"cell": {"a": 8.825, "c": 5.957}, "sites": [["Zr", "4d", "1/3", "2/3", 0], ["Zr", "6g", 0.2796, 0, 0.25], ["Sn", "2b", 0, 0, 0], ["Sn", "6g", 0.6126, 0, 0.25]], "relaxed_in": "r²SCAN", "starting_structure": "a calculated one from the Materials Project"}, "ground_state": {"method": "r²SCAN", "program": "dft", "energy_above_hull_meV_per_atom": 0, "magnetic_order": "none"}, "notes_on_the_results": {"notes": ["The zone's boundary is listed only where a wave doubles the cell. The softest mode there has 57% of its kinetic energy on Sn and 43% on Zr, and moves the atoms mostly perpendicular to c.", "The spectrum has no gap wider than 6 cm⁻¹.", "The remaining notes are on the crystal's structure and ground state.", "Learned potentials relaxed some other structures of this formula and put them higher, and DFT didn't calculate them, so one may still be lower."]}, "run_times": {"this_property": ["r²SCAN single point, 30 runs: from 12 s (18 atoms, 360 k-points) to 7.6 min (36 atoms, 180 k-points) on 16 vCPUs, summing to 1.7 h.", "phonopy, phonon spectrum and thermal properties from given force constants (18 atoms): 2 s on 4 vCPUs (AMD EPYC).", "phonopy, phonon density of states from given force constants (18 atoms): 2 s on 4 vCPUs (AMD EPYC).", "phonopy, phonon dispersion from given force constants (18 atoms): 2 s on 4 vCPUs (AMD EPYC).", "Together these used 28 vCPU-hours."]}}